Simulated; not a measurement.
{"formula": "Rb2Ba2UO6", "space_group": "C2/m", "property": "spin–orbit splittings at the band edges", "method": {"name": "r²SCAN with spin–orbit coupling", "program": "dft", "known_error": "In our tests on 11 semiconductors with no atom heavier than tellurium, r²SCAN's split-off energies were typically 5% under the measured ones (in Carrier and Wei, arXiv:cond-mat/0403409), while its gaps are usually too narrow, and its spin splittings have had only one test against measurement (Sakano et al., arXiv:1205.3005)."}, "notes": ["The bands, and so the gap, were made self-consistent with spin–orbit coupling, with no atom moved.", "The crystal has an inversion, which with time reversal keeps every level twofold, so no band's spins are split.", "Coordinates of k are in the reciprocal axes of the conventional cell.", "The remaining notes are on the crystal's structure and ground state.", "Where empty 5f levels set the gap, that in r²SCAN can be far narrower than a hybrid functional's, and we haven't tested it against measurement.", "With spin–orbit coupling a gap in r²SCAN is usually too narrow, so it needn't be nearer the real one than the gap without."], "structure": {"cell": {"a": 6.713, "b": 11.151, "c": 6.854, "beta": 107.07}, "sites": [["Rb", "4g", 0, 0.1655, 0], ["Ba", "4h", 0, 0.3383, 0.5], ["U", "2c", 0, 0, 0.5], ["O", "4i", 0.2005, 0, 0.3177], ["O", "8j", 0.1838, 0.14, 0.6693]], "relaxed_in": "r²SCAN", "starting_structure": "a calculated one from the Alexandria database"}, "values": {"r²SCAN_gap_without_the_coupling_eV": 2.52, "r²SCAN_gap_with_the_coupling_eV": 2.22, "valence_top_at": "zone-boundary point k = (0, 1, 0)", "conduction_bottom_at": "zone-boundary point k = (0, 1, 0)", "valence_spin_splitting_meV": 0, "valence_spin_splitting_coefficient_α_eV_Å": 0, "conduction_spin_splitting_meV": 0, "conduction_spin_splitting_coefficient_α_eV_Å": 0}, "ground_state": {"method": "r²SCAN", "program": "dft", "energy_above_hull_meV_per_atom": 28, "magnetic_order": "none"}, "notes_on_the_results": {"notes": ["Without the coupling, the valence edge at the zone-boundary point k = (0, 1, 0) has three levels within 297 meV. With it, the second pair of levels there lies 395 meV lower than the first, and the third 537 meV lower. The closest fit to one threefold level has a split-off energy of 263 meV. That doesn't count as a value, since the fit misses one of the levels by 98 meV.", "Without the coupling, the conduction edge isn't a threefold level that lies clear of the other bands, so it gets no split-off energy."]}, "run_times": {"this_property": ["r²SCAN+SOC single point with band energies (11 atoms, 36 k-points, with a search for the band edges over many further k-points): 18 s on 16 vCPUs (Intel Xeon)."]}}